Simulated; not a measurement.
{"formula": "Ca3MgO4", "space_group": "Cmmm", "property": "point defect", "of": {"defect": "F on O's site", "site": ["O", "4i", 0, 0.2577, 0]}, "method": {"name": "r²SCAN supercell at one k-point, searched from several starting structures in PBEsol, corrected for its size, and set against HSE06's band edges", "program": "VASP 6.6.1, with our DFT code for the band edges and the permittivity, and pydefect 0.10.1 for the correction"}, "notes": ["Charges from +1 to −1 were calculated, in a supercell of 72 atoms whose images lie 9.9 Å apart. There, at one mean-value k-point, away from Γ, VASP relaxed twelve defect structures with PBEsol, and then, with r²SCAN, the best at each charge that the defect held. A relaxation stops, often at its first step in the second functional, once it is predicted to gain under 4 meV more in the first or 8 meV in the second, and that gain is counted. One that runs out of steps may have up to 50 meV left. The size correction (after Kumagai and Oba) uses a static permittivity of 16.3 to 19.0 by axis. Of two sites it is on the one that is lowest at a charge of +1, by 0.03 eV in PBEsol. Its other charges were started only there, and on another site its levels may differ.", "The remaining notes are on the crystal's structure and ground state.", "The gap in r²SCAN is typically 20 to 30% too narrow, by our tests."], "caution": "Some of these results are doubtful; see the notes after them.", "structure": {"cell": {"a": 6.602, "b": 9.329, "c": 3.302}, "sites": [["Ca", "2a", 0, 0, 0], ["Ca", "4f", 0.25, 0.25, 0.5], ["Mg", "2b", 0.5, 0, 0], ["O", "4h", 0.2641, 0, 0.5], ["O", "4i", 0, 0.2577, 0]], "relaxed_in": "r²SCAN", "starting_structure": "a calculated one from the Alexandria database"}, "values": {"host_band_gap_eV": 5.61, "stable_charges": [1, 0], "further_charges_may_be_stable": true, "transition_levels": [{"charges": "+1/0", "above_valence_band_eV": null, "below_conduction_band_eV": null}], "formation_energy_with_fermi_level_at_valence_band_top_eV": {"+1": -3.67, "0": null, "-1": 7.98}, "formation_energy_with_fermi_level_in_mid_gap_eV": -0.86, "growth_for_these_energies": {"favours_the_defect": "most", "chemical_potentials_from_elements_at_0_K_eV": {"F": -6.12, "O": -5.95}, "in_equilibrium_with": ["the phases into which the crystal would decompose, in its place", "elemental Mg", "solid CaO from the Materials Project", "solid MgO from the Materials Project", "solid CaF₂ from the Materials Project"]}, "unpaired_electrons": {"+1": 0, "0": 1}}, "ground_state": {"method": "r²SCAN", "program": "our DFT code", "energy_above_hull_meV_per_atom": 85, "magnetic_order": "none"}, "notes_on_the_results": {"notes": ["Aligned by the mean electrostatic potential, HSE06's valence-band top lies 0.76 eV below r²SCAN's, and its conduction-band bottom 0.38 eV above r²SCAN's, whose gap is 4.47 eV with the supercell's settings. Unless it is said below, a deep level stays put while those edges move, so its depth changes by that edge's shift.", "It isn't known whether the defect can turn negative.", "At a charge of +1, it has 5 Ca at 2.40 to 2.44 Å and 1 Mg at 2.54 Å, where O had 1 Mg at 2.26 Å and 5 Ca at 2.34 to 2.40 Å. At a charge of 0 the defect has the localised electron. It is shared by two Ca, which close from 3.30 to 3.17 Å and hold 26% and 17% of its orbital.", "At a charge of −1 it or the atoms near it can rearrange, but the best such structure that was found misses being stable by 0.72 eV where it comes nearest: it has 5 Ca at 2.05 to 2.40 Å, where O had 1 Mg at 2.26 Å and 5 Ca at 2.34 to 2.40 Å (of which 1 Mg is now 3.07 Å away), and lies 0.7 Å off the site.", "These energies put the crystal 85 meV per atom above its competing phases of other formulas, so it is taken as level with them, which narrows the chemical potentials' range or fixes them.", "The following capture's numbers are only for information, and aren't settled, since the energy of one of its two charges isn't. At a charge of 0 the defect can capture a hole from the valence-band top, which frees 5.31 eV. The atoms then move, by 2.0 amu^½ Å in mass-weighted distance, and give 1.20 eV to phonons, so the emission peaks at 4.11 eV. Of that relaxation, 0.44 eV is the correction for the cell's size, mostly for the ions' polarisation beyond it. The motion and its forces are only those within the cell. By the forces that set off that motion, the phonons' mean energy is 51 meV, and so the Huang–Rhys factor is 24. That makes the band 0.58 eV wide at half its height in the cold, and 0.67 eV at 300 K. The two states' parabolas cross 3.5 eV up, which is the classical barrier to capture without light. Any error in HSE06's gap passes into these energies.", "At a charge of −1 the extra electrons spread widely from each of the search's usual starting structures that settled in PBEsol, whose conduction band lies too low. So four distorted starting structures were relaxed again at a k-point where that band lies 0.42 eV higher. The lowest structure that kept those electrons localised was relaxed in r²SCAN at the usual k-point, and kept them there too.", "At a charge of 0 the electron is loosely trapped. In our tests such ones came out up to 1.1 eV deeper than in HSE06, so that charge's energy and levels aren't settled.", "These numbers aren't settled, and are only for information. With the Fermi level at the valence-band top, the formation energy came out at 1.65 eV at a charge of 0. A localised carrier's energy is from an orbital of the distorted cell without it, and moves with its band edge from r²SCAN to HSE06. Counted from the valence-band top, the runs put the level (+1/0) at 5.31 eV.", "F₂ and O₂ are taken as no richer than at 1000 K and 1 bar, and all else is at 0 K. With the Fermi level less than 3.67 eV above the valence-band top its energy is below zero, so it would form until it had pushed the Fermi level back. No growth is in equilibrium with so unstable a crystal. Its own atoms' chemical potentials are on average 0.08 eV higher than those that are used, and one element's may be many times that, which would shift the formation energies, but not the levels.", "Only the nearest neighbours are listed, so longer bonds may be left out. HSE06 often makes so wide a gap too narrow, by a few tenths of an eV or, in the widest, by over 2 eV, so levels may lie further from one edge or both than is given, and one just inside the true gap may be missed. The edges' error also passes into the formation energies of charged states, and of those with a shallow or localised carrier."], "on_the_method": {"known_error": "Twenty donors' levels were 0.15 eV from measured ones on average, but the seven deeper than 0.1 eV were 0.4 off and the worst 1.4; formation energies were 0.5 eV off for Schottky and Frenkel pairs, nearly all in halides, and a like calculation of neutral oxygen vacancies was 0.8 eV off."}}, "run_times": {"this_property": ["Our DFT code, r²SCAN single point (8 atoms, 96 k-points): 4 s on 4 vCPUs (AMD EPYC).", "Our DFT code, HSE06 single point with band energies (8 atoms, 54 k-points, bands at 1 k-point): 13 s on 16 vCPUs (AMD EPYC).", "Our DFT code, r²SCAN single point with band energies (8 atoms, 225 k-points, bands at 4 k-points): 6 s on 4 vCPUs (AMD EPYC).", "Our DFT code, r²SCAN DFPT Γ-point phonons, permittivity and Born charges with their ground state (8 atoms, 96 k-points, further k-points of its own for the field's response): 14 s on 16 vCPUs (AMD EPYC).", "pydefect, finite-size charge corrections, 16 runs: 2 to 4 s each on 4 vCPUs (AMD EPYC), summing to 42 s.", "Its runs, timed or not, include those on the perfect crystal, and any on an element, but not those behind its hull of competing phases."]}}